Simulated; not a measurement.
{"formula": "C10H18N4O2", "space_group": "P2_12_12", "property": "electric field gradients and quadrupole couplings", "method": {"name": "r²SCAN+rVV10", "program": "dft", "known_error": "In our tests on 74 crystals, 83 quadrupole couplings of various elements lay typically 10% from the measured ones, and within 25% four times in five, though small ones can be far off."}, "notes": ["The gradients are for atoms at rest. Vzz is the tensor's principal value of largest size. A coupling is the size of eQVzz/h, for the isotope's tabulated quadrupole moment Q (Stone, IAEA, INDC(NDS)-0833, 2021). A site's number counts its element's sites in the structure's order.", "Our tests had no ²H, and no ¹⁴N in a molecule. Where water or a CH₃, NH₃ or NH₄ group turns, a measured coupling is an average, and can be far smaller.", "The remaining notes are on the crystal's structure and ground state.", "In a crystal of molecules, the gap in r²SCAN+rVV10 was typically 35 to 45% narrower than by G₀W₀ in our tests."], "caution": "Some of these results are doubtful; see the notes after them.", "structure": {"cell": {"a": 7.049, "b": 9.553, "c": 7.738}, "sites": [["C", "4c", 0.1187, 0.2057, 0.0983], ["C", "4c", 0.12, 0.675, 0.7079], ["C", "4c", 0.189, 0.9255, 0.6291], ["C", "4c", 0.2261, 0.6017, 0.8553], ["C", "4c", 0.2323, 0.2774, 0.372], ["H", "4c", 0.0334, 0.8648, 0.4098], ["H", "4c", -0.0008, 0.1573, 0.0314], ["H", "4c", -0.0159, 0.35, 0.2591], ["H", "4c", -0.0019, 0.7337, 0.7564], ["H", "4c", 0.0682, 0.602, 0.6104], ["H", "4c", 0.1759, 0.2896, 0.0162], ["H", "4c", 0.1361, 0.5768, 0.9654], ["H", "4c", 0.2103, 0.004, 0.1904], ["H", "4c", 0.2047, 0.248, 0.5068], ["O", "4c", 0.2332, 0.015, 0.7358], ["N", "4c", 0.0598, 0.9431, 0.5021], ["N", "4c", 0.0602, 0.2596, 0.2685]], "relaxed_in": "r²SCAN+rVV10", "starting_structure": "a measured one from the Crystallography Open Database"}, "values": {"sites": {"C1": {"Vzz_1e21_V_per_m2": 2.5, "asymmetry": 0.17}, "C2": {"Vzz_1e21_V_per_m2": 1.24, "asymmetry": 0.53}, "C3": {"Vzz_1e21_V_per_m2": 3.73, "asymmetry": 0.52}, "C4": {"Vzz_1e21_V_per_m2": 0.84, "asymmetry": 0.91}, "C5": {"Vzz_1e21_V_per_m2": 1.93, "asymmetry": 0.5}, "H1": {"Vzz_1e21_V_per_m2": 2.04, "asymmetry": 0.31, "isotope": "2H", "quadrupole_coupling_size_MHz": 0.141, "highest_NQR_line_MHz": 0.116}, "H2": {"Vzz_1e21_V_per_m2": 2.74, "asymmetry": 0.03, "isotope": "2H", "quadrupole_coupling_size_MHz": 0.189, "highest_NQR_line_MHz": 0.143}, "H3": {"Vzz_1e21_V_per_m2": 3.36, "asymmetry": 0.16, "isotope": "2H", "quadrupole_coupling_size_MHz": 0.232, "highest_NQR_line_MHz": 0.184}, "H4": {"Vzz_1e21_V_per_m2": 2.7, "asymmetry": 0.02, "isotope": "2H", "quadrupole_coupling_size_MHz": 0.186, "highest_NQR_line_MHz": 0.141}, "H5": {"Vzz_1e21_V_per_m2": 2.83, "asymmetry": 0.02, "isotope": "2H", "quadrupole_coupling_size_MHz": 0.195, "highest_NQR_line_MHz": 0.147}, "H6": {"Vzz_1e21_V_per_m2": 2.64, "asymmetry": 0.02, "isotope": "2H", "quadrupole_coupling_size_MHz": 0.182, "highest_NQR_line_MHz": 0.138}, "H7": {"Vzz_1e21_V_per_m2": 2.82, "asymmetry": 0.01, "isotope": "2H", "quadrupole_coupling_size_MHz": 0.195, "highest_NQR_line_MHz": 0.146}, "H8": {"Vzz_1e21_V_per_m2": 2.75, "asymmetry": 0.02, "isotope": "2H", "quadrupole_coupling_size_MHz": 0.19, "highest_NQR_line_MHz": 0.143}, "H9": {"Vzz_1e21_V_per_m2": 2.56, "asymmetry": 0.07, "isotope": "2H", "quadrupole_coupling_size_MHz": 0.177, "highest_NQR_line_MHz": 0.136}, "O": {"Vzz_1e21_V_per_m2": -14.4, "asymmetry": 0.25, "isotope": "17O", "quadrupole_coupling_size_MHz": 8.92, "highest_NQR_line_MHz": 2.64}, "N1": {"Vzz_1e21_V_per_m2": -9.95, "asymmetry": 0.89, "Vzz_axis": "at 87° to the line to its nearest atom, an H", "isotope": "14N", "quadrupole_coupling_size_MHz": 4.92, "highest_NQR_line_MHz": 4.78}, "N2": {"Vzz_1e21_V_per_m2": -9.73, "asymmetry": 0.29, "Vzz_axis": "at 67° to the line to its nearest atom, an H", "isotope": "14N", "quadrupole_coupling_size_MHz": 4.81, "highest_NQR_line_MHz": 3.95}}}, "ground_state": {"method": "r²SCAN+rVV10", "program": "dft", "energy_above_hull_meV_per_atom": 162, "magnetic_order": "none"}, "notes_on_the_results": {"notes": ["By Löwdin's projections, N1's p orbital along the axis of Vzz holds 1.64 electrons, and the two across it 1.18 each on average; N2's p orbital along the axis of Vzz holds 1.68 electrons, and the two across it 1.20 each on average. These counts move charge from anions to cations, so they compare only between sites with like neighbours, and to about 0.03 electron. In our tests such counts followed large changes of a gradient, but not always those of about 10%.", "Where the asymmetry is near 1, Vzz's sign and axis say little.", "The remaining notes are on the crystal's structure and ground state.", "Its volume ends 10% smaller and its cell's a ends 8% shorter than in the measured structure from which it began. The calculation leaves out thermal and zero-point expansion."]}, "run_times": {"this_property": ["r²SCAN+rVV10 single point with electric field gradients (68 atoms, 72 k-points): 18 s on 16 vCPUs (Intel Xeon).", "r²SCAN+rVV10 single point (68 atoms, 72 k-points): 25 s on 16 vCPUs (Intel Xeon).", "Together these used 11 vCPU-minutes."]}}